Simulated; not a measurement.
{"series": "on bare Cu(111): AlMe₃ monomer loses one Me after another, the first as it arrives from the gas", "what_changes": "the number of ligands already lost", "about": "These values are gathered from the members' own records, and the series may have further members that aren't given here. A pair of members is compared in the methods that have both. The methods disagree on it if two put it in opposite orders, each by more than any stated margin, and it's otherwise too close to tell if one is within that margin. Signs are counted likewise. A percentage is null where the mean size is within the margin. Agreement between methods doesn't show that they're right.", "quantities": [{"quantity": "the barrier from the lowest earlier minimum on the surface to the saddle, in eV", "methods_and_checks": [{"for": ["0"], "about": "Plane-wave PAW DFT on slabs in the DFT code, with no zero-point terms. A learned potential proposed the structures, r²SCAN+rVV10 converged them, and any other method is a single point on those. This sort of step missed our check against measurements. Against 10 barriers from the gas to the dissociation of H₂, CH₄ and NH₃ on elemental metals, derived from experiments, r²SCAN+rVV10 was off by 0.34 eV on average (55% of their mean size), and too low in 9. Of 24 differences over 0.3 eV between those cases, r²SCAN+rVV10 had the right sign in 24, and was off by 0.26 eV (35%) on average. Most of the references are for a rigid face, where ours relaxes. That of H₂ on Ru is on the way in from the gas, where ours is a later saddle. No precursor was checked. RPBE has no dispersion term, so can put a state that dispersion binds, as it does a large adsorbed molecule, far too high. The methods' agreement is therefore also counted without it."}, {"for": ["1", "2"], "about": "Plane-wave PAW DFT on slabs in the DFT code, with no zero-point terms. A learned potential proposed the structures, r²SCAN+rVV10 converged them, and any other method is a single point on those. This sort of step hasn't been checked against measurements. Where 17 of our saddles' energies from the gas were set against experiments, mostly for small molecules on silicon and metals, r²SCAN+rVV10 was off by 0.38 eV on average (70% of their mean size), and too low in 16. On the same structures the error was 0.30 eV (55%) in rev-vdW-DF2, 0.28 eV (51%) in RPBE. RPBE has no dispersion term, so can put a state that dispersion binds, as it does a large adsorbed molecule, far too high. The methods' agreement is therefore also counted without it."}], "members": [{"member": "0", "r²SCAN+rVV10": 0.17, "rev-vdW-DF2": 0.17, "RPBE": 0.17}, {"member": "1", "r²SCAN+rVV10": 0.49, "rev-vdW-DF2": 0.59, "RPBE": 0.78}, {"member": "2", "r²SCAN+rVV10": 1.61, "rev-vdW-DF2": 1.49, "RPBE": 1.88}], "agreement": {"margin": 0.03, "all methods but RPBE": {"on_each_member's_sign": {"agree": 3, "disagree": 0}, "on_each_pair's_order": {"agree": 3, "disagree": 0}}, "all methods": {"on_each_member's_sign": {"agree": 3, "disagree": 0}, "on_each_pair's_order": {"agree": 3, "disagree": 0}}, "rev-vdW-DF2 against r²SCAN+rVV10": {"on_each_member's_sign": {"agree": 3, "disagree": 0}, "on_each_pair's_order": {"agree": 3, "disagree": 0}, "mean_difference": -0.00667, "mean_absolute_difference_as_percent_of_the_mean_size": 9.7, "mean_absolute_difference_in_changes_between_members_as_percent_of_their_mean_size": 15.3}, "RPBE against r²SCAN+rVV10": {"on_each_member's_sign": {"agree": 3, "disagree": 0}, "on_each_pair's_order": {"agree": 3, "disagree": 0}, "mean_difference": 0.187, "mean_absolute_difference_as_percent_of_the_mean_size": 24.7, "mean_absolute_difference_in_changes_between_members_as_percent_of_their_mean_size": 20.1}}}, {"quantity": "the largest rise on the whole way from the reactants to the products, any desorption included, in eV", "methods_and_checks": [{"for": ["0"], "about": "Plane-wave PAW DFT on slabs in the DFT code, with no zero-point terms. A learned potential proposed the structures, r²SCAN+rVV10 converged them, and any other method is a single point on those. This sort of step missed our check against measurements. Against 10 barriers from the gas to the dissociation of H₂, CH₄ and NH₃ on elemental metals, derived from experiments, r²SCAN+rVV10 was off by 0.34 eV on average (55% of their mean size), and too low in 9. Of 24 differences over 0.3 eV between those cases, r²SCAN+rVV10 had the right sign in 24, and was off by 0.26 eV (35%) on average. Most of the references are for a rigid face, where ours relaxes. That of H₂ on Ru is on the way in from the gas, where ours is a later saddle. No precursor was checked. RPBE has no dispersion term, so can put a state that dispersion binds, as it does a large adsorbed molecule, far too high. The methods' agreement is therefore also counted without it."}, {"for": ["1", "2"], "about": "Plane-wave PAW DFT on slabs in the DFT code, with no zero-point terms. A learned potential proposed the structures, r²SCAN+rVV10 converged them, and any other method is a single point on those. This sort of step hasn't been checked against measurements. Where 17 of our saddles' energies from the gas were set against experiments, mostly for small molecules on silicon and metals, r²SCAN+rVV10 was off by 0.38 eV on average (70% of their mean size), and too low in 16. On the same structures the error was 0.30 eV (55%) in rev-vdW-DF2, 0.28 eV (51%) in RPBE. RPBE has no dispersion term, so can put a state that dispersion binds, as it does a large adsorbed molecule, far too high. The methods' agreement is therefore also counted without it."}], "members": [{"member": "0", "r²SCAN+rVV10": 0.17, "rev-vdW-DF2": 0.17, "RPBE": 0.54}, {"member": "1", "r²SCAN+rVV10": 0.49, "rev-vdW-DF2": 0.59, "RPBE": 0.78}, {"member": "2", "r²SCAN+rVV10": 1.61, "rev-vdW-DF2": 1.49, "RPBE": 1.88}], "agreement": {"margin": 0.03, "all methods but RPBE": {"on_each_member's_sign": {"agree": 3, "disagree": 0}, "on_each_pair's_order": {"agree": 3, "disagree": 0}}, "all methods": {"on_each_member's_sign": {"agree": 3, "disagree": 0}, "on_each_pair's_order": {"agree": 3, "disagree": 0}}, "rev-vdW-DF2 against r²SCAN+rVV10": {"on_each_member's_sign": {"agree": 3, "disagree": 0}, "on_each_pair's_order": {"agree": 3, "disagree": 0}, "mean_difference": -0.00667, "mean_absolute_difference_as_percent_of_the_mean_size": 9.7, "mean_absolute_difference_in_changes_between_members_as_percent_of_their_mean_size": 15.3}, "RPBE against r²SCAN+rVV10": {"on_each_member's_sign": {"agree": 3, "disagree": 0}, "on_each_pair's_order": {"agree": 3, "disagree": 0}, "mean_difference": 0.31, "mean_absolute_difference_as_percent_of_the_mean_size": 41.0, "mean_absolute_difference_in_changes_between_members_as_percent_of_their_mean_size": 6.9}}}, {"quantity": "the reaction energy, in eV", "methods_and_checks": [{"for": ["0"], "about": "Plane-wave PAW DFT on slabs in the DFT code, with no zero-point terms. A learned potential proposed the structures, r²SCAN+rVV10 converged them, and any other method is a single point on those. This sort of step missed our check against measurements. Against 10 barriers from the gas to the dissociation of H₂, CH₄ and NH₃ on elemental metals, derived from experiments, r²SCAN+rVV10 was off by 0.34 eV on average (55% of their mean size), and too low in 9. Of 24 differences over 0.3 eV between those cases, r²SCAN+rVV10 had the right sign in 24, and was off by 0.26 eV (35%) on average. Most of the references are for a rigid face, where ours relaxes. That of H₂ on Ru is on the way in from the gas, where ours is a later saddle. No precursor was checked. RPBE has no dispersion term, so can put a state that dispersion binds, as it does a large adsorbed molecule, far too high. The methods' agreement is therefore also counted without it."}, {"for": ["1", "2"], "about": "Plane-wave PAW DFT on slabs in the DFT code, with no zero-point terms. A learned potential proposed the structures, r²SCAN+rVV10 converged them, and any other method is a single point on those. This sort of step hasn't been checked against measurements. Where 17 of our saddles' energies from the gas were set against experiments, mostly for small molecules on silicon and metals, r²SCAN+rVV10 was off by 0.38 eV on average (70% of their mean size), and too low in 16. On the same structures the error was 0.30 eV (55%) in rev-vdW-DF2, 0.28 eV (51%) in RPBE. RPBE has no dispersion term, so can put a state that dispersion binds, as it does a large adsorbed molecule, far too high. The methods' agreement is therefore also counted without it."}], "members": [{"member": "0", "r²SCAN+rVV10": -1.12, "rev-vdW-DF2": -0.71, "RPBE": 0.42}, {"member": "1", "r²SCAN+rVV10": 0.17, "rev-vdW-DF2": 0.32, "RPBE": 0.49}, {"member": "2", "note": "Its value was withheld."}], "agreement": {"margin": 0.03, "all methods but RPBE": {"on_each_member's_sign": {"agree": 2, "disagree": 0}, "on_each_pair's_order": {"agree": 1, "disagree": 0}}, "all methods": {"on_each_member's_sign": {"agree": 1, "disagree": 1}, "on_each_pair's_order": {"agree": 1, "disagree": 0}}, "rev-vdW-DF2 against r²SCAN+rVV10": {"on_each_member's_sign": {"agree": 2, "disagree": 0}, "on_each_pair's_order": {"agree": 1, "disagree": 0}, "mean_difference": 0.28, "mean_absolute_difference_as_percent_of_the_mean_size": 43.4, "mean_absolute_difference_in_changes_between_members_as_percent_of_their_mean_size": 20.2}, "RPBE against r²SCAN+rVV10": {"on_each_member's_sign": {"agree": 1, "disagree": 1}, "on_each_pair's_order": {"agree": 1, "disagree": 0}, "mean_difference": 0.93, "mean_absolute_difference_as_percent_of_the_mean_size": 144.2, "mean_absolute_difference_in_changes_between_members_as_percent_of_their_mean_size": 94.6}}}]}